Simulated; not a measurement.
{"series": "The ions of M(SiH3)(CO)4, in the gas", "what_changes": "the central atom, M", "about": "These values are gathered from the members' own records, and the series may have further members that aren't given here. A pair of members is compared in the methods that have both. The methods disagree on it if two put it in opposite orders, each by more than any stated margin, and it's otherwise too close to tell if one is within that margin. Signs are counted likewise. A percentage is null where the mean size is within the margin. Agreement between methods doesn't show that they're right.", "quantities": [{"quantity": "the vertical ionisation energy, in eV", "methods_and_checks": ["Single points in PySCF, in a triple-zeta basis with diffuse functions (quadruple zeta for CCSD(T)), on ωB97X-D3(BJ) structures, with a shared spin–orbit shift and, unless the value is vertical, zero-point energy. A member may never have been made. The check that follows covers only the members that are marked as within it. On 24 measured vertical ionisation energies of transition metals' compounds (d⁰ and d¹⁰ halides and oxides, metallocenes and two carbonyls), ωB97M-V is off by a mean of 0.22 eV (2.3%), which passes the limit of 5% that was set beforehand, as do its trends."], "members": [{"member": "Mn(SiH3)(CO)4", "ωB97M-V": 8.59, "PBE0-D3(BJ)": 8.67, "r²SCAN-D4": 8.87, "B2GP-PLYP-D3(BJ)": 9.38}, {"member": "Co(SiH3)(CO)4", "note": "The double hybrid lies 1.35 eV outside the other functionals' range for this value. Either side may be wrong, as where one determinant describes a species badly. In the reference determinant of B2GP-PLYP-D3(BJ), Co(SiH3)(CO)4⁺ at the neutral's structure is a mixture of spins (⟨S²⟩ is 0.93, against 0.75 for a pure doublet), which makes B2GP-PLYP-D3(BJ) less sure.", "ωB97M-V": 8.54, "PBE0-D3(BJ)": 8.69, "r²SCAN-D4": 9.02, "B2GP-PLYP-D3(BJ)": 10.37}, {"member": "Rh(SiH3)(CO)4", "ωB97M-V": 8.87, "PBE0-D3(BJ)": 8.96, "r²SCAN-D4": 9.03, "B2GP-PLYP-D3(BJ)": 9.25}, {"member": "Ir(SiH3)(CO)4", "ωB97M-V": 9.02, "PBE0-D3(BJ)": 9.1, "r²SCAN-D4": 9.1, "B2GP-PLYP-D3(BJ)": 9.24}], "agreement": {"margin": 0.05, "all methods": {"on_each_member's_sign": {"agree": 4, "disagree": 0}, "on_each_pair's_order": {"agree": 0, "disagree": 4, "too_close_to_tell": 2}}, "PBE0-D3(BJ) against ωB97M-V": {"on_each_member's_sign": {"agree": 4, "disagree": 0}, "on_each_pair's_order": {"agree": 5, "disagree": 0, "too_close_to_tell": 1}, "mean_difference": 0.1, "mean_absolute_difference_as_percent_of_the_mean_size": 1.1, "mean_absolute_difference_in_changes_between_members_as_percent_of_their_mean_size": 12.8}, "r²SCAN-D4 against ωB97M-V": {"on_each_member's_sign": {"agree": 4, "disagree": 0}, "on_each_pair's_order": {"agree": 4, "disagree": 0, "too_close_to_tell": 2}, "mean_difference": 0.25, "mean_absolute_difference_as_percent_of_the_mean_size": 2.9, "mean_absolute_difference_in_changes_between_members_as_percent_of_their_mean_size": 76.7}, "B2GP-PLYP-D3(BJ) against ωB97M-V": {"on_each_member's_sign": {"agree": 4, "disagree": 0}, "on_each_pair's_order": {"agree": 0, "disagree": 4, "too_close_to_tell": 2}, "mean_difference": 0.805, "mean_absolute_difference_as_percent_of_the_mean_size": 9.2, "mean_absolute_difference_in_changes_between_members_as_percent_of_their_mean_size": 304.7}}}, {"quantity": "the adiabatic ionisation energy, in eV", "methods_and_checks": ["Single points in PySCF, in a triple-zeta basis with diffuse functions (quadruple zeta for CCSD(T)), on ωB97X-D3(BJ) structures, with a shared spin–orbit shift and, unless the value is vertical, zero-point energy. A member may never have been made. Each ion has the lowest form that any start reached. Other isomers weren't searched for, and may lie lower. The check that follows covers only the members that are marked as within it. On 23 measured adiabatic ionisation energies of transition metals' compounds (small oxides, carbonyls, Cp compounds and three monofluorides), ωB97M-V is off by a mean of 0.22 eV (2.9%), which passes the limit of 5% that was set beforehand, as do its trends."], "members": [{"member": "Mn(SiH3)(CO)4", "note": "Mn(SiH3)(CO)4⁺ has 1 new Mn–H contact at a bonding distance (1.77 Å). So this value isn't comparable with an intact ion's. ", "ωB97M-V": 7.49, "PBE0-D3(BJ)": 7.72, "r²SCAN-D4": 7.96, "B2GP-PLYP-D3(BJ)": 8.25}, {"member": "Co(SiH3)(CO)4", "note": "The double hybrid lies 1.61 eV outside the other functionals' range for this value. Either side may be wrong, as where one determinant describes a species badly. In the reference determinant of B2GP-PLYP-D3(BJ), Co(SiH3)(CO)4⁺ is a mixture of spins (⟨S²⟩ is 1.11, against 0.75 for a pure doublet), which makes B2GP-PLYP-D3(BJ) less sure.", "ωB97M-V": 7.63, "PBE0-D3(BJ)": 7.89, "r²SCAN-D4": 8.41, "B2GP-PLYP-D3(BJ)": 10.02}, {"member": "Rh(SiH3)(CO)4", "ωB97M-V": 7.83, "PBE0-D3(BJ)": 8.01, "r²SCAN-D4": 8.17, "B2GP-PLYP-D3(BJ)": 8.31}, {"member": "Ir(SiH3)(CO)4", "ωB97M-V": 7.79, "PBE0-D3(BJ)": 7.84, "r²SCAN-D4": 7.93, "B2GP-PLYP-D3(BJ)": 7.98}], "agreement": {"margin": 0.05, "all methods": {"on_each_member's_sign": {"agree": 4, "disagree": 0}, "on_each_pair's_order": {"agree": 2, "disagree": 3, "too_close_to_tell": 1}}, "PBE0-D3(BJ) against ωB97M-V": {"on_each_member's_sign": {"agree": 4, "disagree": 0}, "on_each_pair's_order": {"agree": 4, "disagree": 0, "too_close_to_tell": 2}, "mean_difference": 0.18, "mean_absolute_difference_as_percent_of_the_mean_size": 2.3, "mean_absolute_difference_in_changes_between_members_as_percent_of_their_mean_size": 57.6}, "r²SCAN-D4 against ωB97M-V": {"on_each_member's_sign": {"agree": 4, "disagree": 0}, "on_each_pair's_order": {"agree": 2, "disagree": 2, "too_close_to_tell": 2}, "mean_difference": 0.432, "mean_absolute_difference_as_percent_of_the_mean_size": 5.6, "mean_absolute_difference_in_changes_between_members_as_percent_of_their_mean_size": 173.7}, "B2GP-PLYP-D3(BJ) against ωB97M-V": {"on_each_member's_sign": {"agree": 4, "disagree": 0}, "on_each_pair's_order": {"agree": 2, "disagree": 3, "too_close_to_tell": 1}, "mean_difference": 0.955, "mean_absolute_difference_as_percent_of_the_mean_size": 12.4, "mean_absolute_difference_in_changes_between_members_as_percent_of_their_mean_size": 583.1}}}, {"quantity": "the adiabatic electron affinity, in eV", "methods_and_checks": ["Single points in PySCF, in a triple-zeta basis with diffuse functions (quadruple zeta for CCSD(T)), on ωB97X-D3(BJ) structures, with a shared spin–orbit shift and, unless the value is vertical, zero-point energy. A member may never have been made. Each ion has the lowest form that any start reached. Other isomers weren't searched for, and may lie lower. The check that follows covers only the members that are marked as within it. On 36 measured adiabatic electron affinities of transition metals' compounds (mostly oxides and carbonyls, with only two halides), ωB97M-V is off by a mean of 0.20 eV (9.8%), which passes the limit of 12% that was set beforehand, as do its trends."], "members": [{"member": "Mn(SiH3)(CO)4", "note": "ωB97M-V lies 0.30 eV outside the other functionals' range for this value, so the main value is unsure. In smaller compounds of transition metals where it did so, CCSD(T) usually lay towards the others.", "ωB97M-V": 2.34, "PBE0-D3(BJ)": 2.64, "r²SCAN-D4": 2.86, "B2GP-PLYP-D3(BJ)": 3.39}, {"member": "Co(SiH3)(CO)4", "note": "The double hybrid lies 1.48 eV outside the other functionals' range for this value. Either side may be wrong, as where one determinant describes a species badly. In the reference determinant of B2GP-PLYP-D3(BJ), Co(SiH3)(CO)4⁻ is a mixture of spins (⟨S²⟩ is 1.32, against 0.75 for a pure doublet), which makes B2GP-PLYP-D3(BJ) less sure.", "ωB97M-V": 0.79, "PBE0-D3(BJ)": 1.01, "r²SCAN-D4": 1.15, "B2GP-PLYP-D3(BJ)": -0.7}, {"member": "Rh(SiH3)(CO)4", "ωB97M-V": 0.84, "PBE0-D3(BJ)": 1.08, "r²SCAN-D4": 1.27, "B2GP-PLYP-D3(BJ)": 0.9}, {"member": "Ir(SiH3)(CO)4", "ωB97M-V": 0.86, "PBE0-D3(BJ)": 1.06, "r²SCAN-D4": 1.22, "B2GP-PLYP-D3(BJ)": 0.87}], "agreement": {"margin": 0.05, "all methods": {"on_each_member's_sign": {"agree": 3, "disagree": 1}, "on_each_pair's_order": {"agree": 3, "disagree": 0, "too_close_to_tell": 3}}, "PBE0-D3(BJ) against ωB97M-V": {"on_each_member's_sign": {"agree": 4, "disagree": 0}, "on_each_pair's_order": {"agree": 3, "disagree": 0, "too_close_to_tell": 3}, "mean_difference": 0.24, "mean_absolute_difference_as_percent_of_the_mean_size": 19.9, "mean_absolute_difference_in_changes_between_members_as_percent_of_their_mean_size": 6.9}, "r²SCAN-D4 against ωB97M-V": {"on_each_member's_sign": {"agree": 4, "disagree": 0}, "on_each_pair's_order": {"agree": 4, "disagree": 0, "too_close_to_tell": 2}, "mean_difference": 0.417, "mean_absolute_difference_as_percent_of_the_mean_size": 34.6, "mean_absolute_difference_in_changes_between_members_as_percent_of_their_mean_size": 11.8}, "B2GP-PLYP-D3(BJ) against ωB97M-V": {"on_each_member's_sign": {"agree": 3, "disagree": 1}, "on_each_pair's_order": {"agree": 4, "disagree": 0, "too_close_to_tell": 2}, "mean_difference": -0.0925, "mean_absolute_difference_as_percent_of_the_mean_size": 54.0, "mean_absolute_difference_in_changes_between_members_as_percent_of_their_mean_size": 164.2}}}, {"quantity": "the peak of the total cross section for ionisation by electrons, in Å²", "methods_and_checks": ["The binary-encounter-Bethe (BEB) model, on PySCF's Hartree–Fock orbitals with its threshold moved to DFT's ionisation energy, or on G₀W₀'s levels from ωB97X-D3(BJ). Both have core potentials beyond Ne. On 1 measured peak cross section of a transition metal's compound, BEB on Hartree–Fock's levels is off by 0.30 Å² (2.0%), but that is too few to judge."], "members": [{"member": "Mn(SiH3)(CO)4", "BEB on Hartree–Fock's levels": 17.1, "BEB on G₀W₀'s levels": 20.2}, {"member": "Co(SiH3)(CO)4", "BEB on Hartree–Fock's levels": 16.7, "BEB on G₀W₀'s levels": 19.2}, {"member": "Rh(SiH3)(CO)4", "BEB on Hartree–Fock's levels": 18.8, "BEB on G₀W₀'s levels": 21.8}, {"member": "Ir(SiH3)(CO)4", "BEB on Hartree–Fock's levels": 19.0, "BEB on G₀W₀'s levels": 22.0}], "agreement": {"BEB on G₀W₀'s levels against BEB on Hartree–Fock's levels": {"on_each_member's_sign": {"agree": 4, "disagree": 0}, "on_each_pair's_order": {"agree": 6, "disagree": 0}, "mean_difference": 2.9, "mean_absolute_difference_as_percent_of_the_mean_size": 16.2, "mean_absolute_difference_in_changes_between_members_as_percent_of_their_mean_size": 20.9}}}, {"quantity": "the mean static electronic polarisability, in Å³", "methods_and_checks": ["ωB97M-V without its VV10 term, in PySCF, with all electrons in x2c-TZVPPall and diffuse functions. The polarisability is the electronic part alone, from the dipole in small static fields. The check that follows covers only the members that are marked as within it. On 16 measured polarisabilities (of hydrides, halides, three metallocenes and OsO4), ωB97M-V is off by a mean of 0.31 Å³ (3.6%), which passes the limit of 6% that was set beforehand, as do its trends."], "members": [{"member": "Mn(SiH3)(CO)4", "ωB97M-V": 18.1}, {"member": "Co(SiH3)(CO)4", "ωB97M-V": 17.2}, {"member": "Rh(SiH3)(CO)4", "ωB97M-V": 18.3}, {"member": "Ir(SiH3)(CO)4", "ωB97M-V": 18.6}]}]}